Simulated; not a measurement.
{"formula": "Ga2Te2S", "space_group": "Imm2", "property": "Raman spectrum", "method": {"name": "harmonic modes at Γ, from force constants by displacements in r²SCAN+rVV10, and Born charges and Raman tensors by perturbation theory in r²SCAN, with Placzek's formula for a powder's areas at 532 nm and 300 K, off resonance", "program": "The DFT code, with our own scripts for the modes, their symmetries and their areas", "known_error": "In our tests on 40 insulators, half of 110 measured Raman lines were met within 1.4%, and nine in ten within 7%; the line of largest area was the one that is measured strongest in 8 of 10 crystals (whose spectra we took from memory), and no efficiency was set against a measured one."}, "notes": ["Strongest means of largest area. Widths aren't calculated, and a narrow line may stand taller.", "Only a few kinds of bond are examined in naming a mode's motion, so it may also stretch others.", "Stability away from Γ wasn't calculated.", "The values leave out spin–orbit coupling.", "The remaining notes are on the crystal's structure and ground state.", "The gap in r²SCAN+rVV10 is typically 20 to 30% too narrow, by our tests.", "With spin–orbit coupling a gap in r²SCAN+rVV10 is usually too narrow, so it needn't be nearer the real one than the gap without."], "caution": "Some of these results are doubtful; see the notes after them.", "values": {"lines_allowed_by_symmetry": 12, "strongest_line_cm-1": 107, "strongest_line_percent_of_area": 43, "strongest_line_efficiency_1e-9_per_cm_per_sr": 6700, "total_efficiency_1e-9_per_cm_per_sr": 16000, "lines": [{"frequency_cm-1": 64, "symmetry": "A2", "area_percent_of_strongest": 3, "kinetic_energy_and_motion": "Te 55%, Ga 45%"}, {"frequency_cm-1": 86, "symmetry": "B1", "area_percent_of_strongest": 17, "kinetic_energy_and_motion": "S 92%; turns Ga₂S groups"}, {"frequency_cm-1": 87, "symmetry": "B2", "area_percent_of_strongest": 6, "kinetic_energy_and_motion": "Te 63%, Ga 32%"}, {"frequency_cm-1": 107, "symmetry": "A1", "area_percent_of_strongest": 100, "kinetic_energy_and_motion": "Te 82%, Ga 18%"}, {"frequency_cm-1": 148, "symmetry": "A1", "area_percent_of_strongest": 79, "kinetic_energy_and_motion": "Ga 53%, S 29%, Te 18%; bends Ga₂S groups"}, {"frequency_cm-1": 175, "symmetry": "A2", "area_percent_of_strongest": "<1", "kinetic_energy_and_motion": "Ga 55%, Te 45%; stretches Ga–Te"}, {"frequency_cm-1": 176, "symmetry": "B1", "area_percent_of_strongest": 2, "kinetic_energy_and_motion": "Ga 64%, Te 36%; stretches Ga–Te"}, {"frequency_cm-1": 176, "symmetry": "B2", "area_percent_of_strongest": "<1", "kinetic_energy_and_motion": "Te 56%, Ga 34%; stretches Ga–Te"}, {"frequency_cm-1": 202, "symmetry": "A1", "area_percent_of_strongest": 5, "kinetic_energy_and_motion": "Ga 60%, Te 40%; stretches Ga–Te"}, {"frequency_cm-1": 207, "symmetry": "B2", "area_percent_of_strongest": 2, "kinetic_energy_and_motion": "Ga 79%, Te 21%; stretches Ga–Te"}, {"frequency_cm-1": 351, "symmetry": "A1", "area_percent_of_strongest": 15, "kinetic_energy_and_motion": "S 63%, Ga 36%; stretches Ga–S symmetrically"}, {"frequency_cm-1": 372, "symmetry": "B2", "area_percent_of_strongest": 1, "kinetic_energy_and_motion": "S 77%, Ga 23%; stretches Ga–S antisymmetrically"}], "optical_modes_by_where_symmetry_allows_them": {"Raman": "2A2", "Raman and infrared": "4A1 + 2B1 + 4B2"}, "mean_electronic_permittivity": 7.94}, "structure": {"cell": {"a": 4.109, "b": 11.98, "c": 5.752}, "sites": [["Ga", "4d", 0, 0.1501, 0], ["Te", "4d", 0, 0.3463, 0.2066], ["S", "2a", 0, 0, 0.2287]], "relaxed_in": "r²SCAN+rVV10", "starting_structure": "a calculated one, made by putting other elements into a structure from the Materials Project or the Crystallography Open Database and relaxing it with the learned potential PET-OMat"}, "ground_state": {"method": "r²SCAN+rVV10", "program": "dft", "energy_above_hull_meV_per_atom": 35, "magnetic_order": "none"}, "notes_on_the_results": {"notes": ["The line at 148 cm⁻¹ is 79% as strong as the strongest, so the calculation's error could make them change places.", "In the vibration at 107 cm⁻¹, with the largest move of an atom taken as 0.1 Å, the first-order changes of length include +0.02 Å for Ga–S (2.23 Å long) and +0.02 to +0.03 Å for Ga–Te (2.63 to 2.66 Å long).", "With a least direct gap of only 1.94 eV in r²SCAN+rVV10, the Raman strengths are rough, and in our test a gap of 1.2 eV gave ZnO the wrong strongest line. They grow fast as a gap narrows, so any error in the gap shows in them, and a laser of 2.33 eV that is near the real gap, or above it, gives other strengths, by resonance.", "Polar modes are given at their transverse frequencies, with only the Raman area that is scattered within about 15 cm⁻¹ of those. Their longitudinal and oblique waves scatter at other frequencies, up to 403 cm⁻¹, and are left out of the lines, the total and the shares."]}, "run_times": {"this_property": ["r²SCAN+rVV10 finite-difference Γ-point phonons with their ground state (5 atoms, 120 k-points): 18 s on 16 vCPUs (AMD EPYC).", "r²SCAN DFPT permittivity and Born charges with their ground state (5 atoms, 120 k-points, 360-point k-mesh for the density and further k-points of its own for the field's response): 2.0 min on 4 vCPUs (Intel Xeon).", "r²SCAN DFPT Raman tensors and χ⁽²⁾ with their ground state (5 atoms, 72 k-points, 576-point k-mesh for the density and further k-points of its own for the field's response): 97 s on 16 vCPUs (AMD EPYC).", "Together these used 39 vCPU-minutes."]}}